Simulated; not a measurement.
{"material": "amorphous Zr₈₂La₁₈ oxynitride with 42% N", "nominal_atomic_percent": {"La": 6.98, "N": 25.71, "O": 35.51, "Zr": 31.8}, "how_its_cells_were_made": "The learned potential PET-MAD-S 1.6 cooled 6 melts of about 100 atoms (starting temperature 3800 to 4200 K) at 83 to 270 K/ps, with its pressure corrected to DFT's, to 45% of their starting temperature, and then to 300 K in a few ps. VASP, in r²SCAN+rVV10 without spin, then relaxed each glass's atoms and volume at 0 K. Springs kept the hot anions from pairing. So fast a quench leaves more disorder than a real glass has, and the composition may really crystallise or unmix.", "cell": "Number 2 of 6. One cell's values scatter about the glass's.", "atoms_in_the_cell": {"La": 7, "N": 25, "O": 35, "Zr": 31}, "structure": {"method": "A learned potential's quench, last relaxed in r²SCAN+rVV10 by our DFT code.", "cubic_cell_side_angstrom": 11.19, "positions_angstrom": {"La": [[4.44, 7.25, 7.19], [1.98, 9.52, 5.78], [2.58, 9.51, 10.33], [9.9, 4.21, 7.52], [7.68, 10.67, 2.77], [2.17, 4.27, 1.47], [9.64, 7.92, 4.75]], "N": [[4.57, 8.31, 0.54], [0.48, 0.44, 0.53], [2.86, 10.51, 3.93], [3.71, 10.94, 1.43], [0.67, 7.54, 3.93], [5.16, 2.02, 8.03], [6.73, 7.5, 5.86], [4.89, 10.77, 10.0], [8.87, 2.0, 3.7], [0.32, 1.12, 3.39], [5.97, 2.76, 10.73], [7.12, 4.25, 4.0], [6.94, 10.16, 7.92], [5.03, 5.14, 5.87], [9.07, 6.94, 10.57], [9.61, 6.03, 2.15], [2.64, 4.49, 4.0], [6.78, 5.84, 0.62], [8.65, 4.16, 9.76], [7.6, 3.44, 6.84], [3.02, 2.43, 10.97], [2.14, 6.78, 6.56], [4.99, 2.48, 4.77], [9.49, 8.72, 7.28], [2.94, 4.18, 8.14]], "O": [[3.8, 8.0, 4.62], [2.97, 7.51, 9.11], [6.26, 7.65, 9.15], [9.06, 0.48, 1.16], [9.41, 9.9, 9.66], [2.59, 2.01, 6.02], [11.18, 2.63, 5.87], [3.54, 5.31, 10.88], [5.84, 4.75, 8.85], [5.88, 1.5, 1.98], [8.45, 1.3, 9.05], [2.7, 6.83, 2.19], [2.81, 1.95, 2.89], [5.4, 9.7, 3.14], [8.58, 0.94, 6.27], [7.74, 8.15, 3.22], [10.05, 8.73, 1.65], [0.6, 5.86, 0.54], [8.18, 6.16, 7.78], [7.53, 9.3, 0.64], [9.31, 5.45, 5.26], [3.82, 9.78, 7.2], [9.48, 10.19, 4.27], [0.38, 8.72, 10.39], [5.24, 6.47, 3.01], [0.2, 2.64, 8.69], [0.0, 3.72, 3.08], [11.1, 6.03, 8.67], [6.4, 0.34, 4.57], [0.15, 11.14, 6.56], [1.84, 0.46, 8.93], [1.66, 9.24, 1.58], [0.07, 3.2, 0.38], [8.8, 3.56, 1.44], [4.8, 4.18, 1.81]], "Zr": [[8.84, 10.92, 7.89], [9.96, 4.91, 0.21], [5.91, 7.96, 4.08], [4.23, 3.24, 6.66], [7.39, 5.77, 9.71], [7.15, 2.75, 8.87], [1.16, 1.83, 10.36], [4.78, 6.3, 1.0], [6.03, 9.12, 10.56], [3.54, 8.95, 2.45], [7.23, 2.17, 5.07], [9.24, 4.43, 3.49], [10.16, 10.19, 0.26], [1.79, 0.17, 2.27], [4.63, 1.12, 0.27], [4.2, 3.79, 9.74], [7.16, 5.25, 5.96], [1.47, 2.79, 4.31], [1.91, 5.98, 8.41], [6.67, 3.47, 1.25], [10.26, 1.94, 1.89], [10.24, 7.87, 9.16], [8.26, 7.33, 1.32], [5.13, 11.11, 8.0], [2.34, 6.47, 4.49], [7.56, 8.18, 7.53], [0.53, 7.46, 1.87], [4.58, 0.68, 3.57], [10.12, 0.77, 4.92], [1.13, 1.52, 7.32], [4.93, 4.34, 3.92]]}}, "density": {"method": "The volume that VASP's r²SCAN+rVV10 gave after the learned potential's quench.", "known_error": "It was 4% from the measured density (root mean square) in 45 oxide glasses and dense films.", "g_per_cm3": 5.58}, "thermal_conductivity": {"method": "Calculated by the harmonic theory of Allen and Feldman, in r²SCAN+rVV10 without spin, by our plane-wave PAW DFT code. That relaxed the cell's atoms again at its volume, to 0.003 eV/Å, and found its force constants by perturbation theory, at 500 eV and Γ. They were interpolated to 4×4×4 wavevectors, with the long-ranged forces of the Born charges. A mode's diffusivity sums its couplings to the others by the heat flux, and we gave that sum's delta function a Gaussian's standard deviation of 1.1 meV, which is four spacings of the lower half of the modes. The modes have Bose–Einstein statistics, and the structure is frozen at every temperature. Anharmonicity, the long free paths of sound waves, any electrons' heat and a film's interfaces are left out.", "known_error": "It usually reads low, and it failed its check on films. For about 55 bulk oxide glasses at room temperature, it gave a median 0.8 of the measured value, and 0.65 to 1.1 for eight in ten. About a quarter of those were measured as diffusivities, which we multiplied by our own heat capacities. For 19 oxide and nitride films the median was 0.8 too, but that range was 0.5 to 1.6, and it predicted the changes between one laboratory's films no better than assuming none. In–Zn and In–Ga–Zn oxides read 0.45 to 0.75, and no oxide of Hf or Zr could be checked. Other temperatures are nearly unchecked, and the cold values can be much lower still, as Si₃N₄'s was at 100 K.", "at_300_k_w_per_m_k": 0.849, "along_x_y_and_z_at_300_k_w_per_m_k": [0.858, 0.858, 0.831], "by_temperature_w_per_m_k": {"100 K": 0.442, "150 K": 0.605, "200 K": 0.718, "250 K": 0.795, "300 K": 0.849, "400 K": 0.914, "500 K": 0.949, "600 K": 0.97}}, "dielectric_response": {"method": "Perturbation theory in r²SCAN+rVV10 by our DFT code, on a shifted 2×2×2 mesh, with the ions' part from the harmonic modes at Γ. One soft mode can dominate that part in a cell.", "known_error": "These weren't themselves checked against measurements. In 356 oxide cells both constants were a median 2% above those of a method in VASP, whose static constant erred by about 25% against measured oxides. That one was 1.6 to 1.8 times too high for five of nine films with much La or Zr, and only 0.4 to 0.6 of the four highest measured constants, those of Nb₂O₅, SrTa₂O₆, LaLuO₃ and a bismuth borate.", "electronic_dielectric_constant": 5.82, "static_dielectric_constant": 28.7, "mean_born_charges_e": {"La": 4.32, "N": -3.42, "O": -2.74, "Zr": 4.88}}, "notes_on_the_results": {"remarks": ["1 of the 6 melts showed Bragg peaks at first, and ended amorphous only when cooled again, faster."]}, "run_times": ["r²SCAN+rVV10 relaxation, perturbation theory with a field and Allen–Feldman sums in our DFT code (98 atoms): 641 s on 16 vCPUs (AMD EPYC)."]}